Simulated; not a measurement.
{"formula": "C20H20CuF6N4P", "space_group": "I-4", "property": "relaxed structure and formation energy", "method": {"name": "r²SCAN+rVV10", "program": "dft", "known_error": "On molecular and organic crystals with hydrogen in our tests, none with a Hubbard U, it put 14 formation energies 0.1 eV per atom below their measured enthalpies, and made volumes 5% too small, on average. Its competing phases and elements may have used any of our builds. Put on one zero, their energies agreed within 0.13 meV per atom in nine of ten, but about one magnetic run in fifty ended in another state."}, "notes": ["The hull is built from a list of measured and predicted phases of these elements, in the same method. Most of those were relaxed by a learned potential and then loosely by DFT, which in a few left the potential's cell as it was.", "In our tests the cohesive energies of 22 transition metals missed by 0.4 eV per atom on average, and a compound carries its elements' errors in proportion.", "The formation energy leaves out zero-point energy, which matters with so much hydrogen.", "The cohesive energy is relative to free atoms, and not to free molecules.", "An organic compound can lie far above the hull and still keep, since its bonds change only over high barriers.", "The groups are judged by their atoms' distances, and leave out bonds to metals.", "A label such as H1 counts that element's sites, in the structure's order.", "The formation energy is relative to N₂ molecules, H₂ molecules, fcc Cu, graphite, black P (measured enthalpies usually start from red P or else from white P, which lies higher) and F₂ molecules.", "Our list of phases has no other structure of this formula, so none was compared.", "r²SCAN+rVV10 puts Cu's and Ag's filled d levels too high, so such a compound's gap is typically 0.6 to 1.1 eV too narrow, and can close."], "values": {"formation_energy_eV_per_atom": -0.416, "energy_above_hull_meV_per_atom": 195, "cohesive_energy_eV_per_atom": 4.9, "band_gap_eV": 2.08, "gap_is_direct": true, "least_direct_gap_eV": 2.08, "density_g_per_cm3": 1.72, "volume_Å3_per_atom": 9.73, "magnetic_order": "none", "covalent_groups_of_non_metals_per_formula_unit": {"C5H5N": 4, "PF6": 1}, "dimensions_of_bonding": 0, "is_polar": false, "nearest_neighbours_Å": {"H–C": 1.08, "N–C": 1.35, "P–F": 1.62, "N–Cu": 1.99}, "neighbours": {"N": "2 C at 1.35 Å (118° apart) and 1 Cu at 1.99 Å", "H1, H2, H3, H4 and H5": "1 C at 1.08 Å", "Cu": "4 N at 1.99 Å [CuN₄ tetrahedron]", "C1 and C2": "1 H at 1.08 Å, 1 N at 1.35 Å and 1 C at 1.38 Å (N–C–C 123°)", "C3, C4 and C5": "1 H at 1.08 Å and 2 C at 1.38 to 1.39 Å (C–C–C 119°)", "P": "6 F (4 at 1.62 and 2 at 1.63 Å)", "F1 and F2": "1 P at 1.62 to 1.63 Å"}, "lowest_mixture_of_other_formulas": [{"formula": "NH4F", "space_group": "P-43m", "share_of_atoms": 0.404, "formation_energy_eV_per_atom": -0.962, "structure_is_from": "our own calculations"}, {"formula": "C", "share_of_atoms": 0.363}, {"formula": "CH4", "space_group": "I-43m", "share_of_atoms": 0.108, "formation_energy_eV_per_atom": -0.258, "structure_is_from": "the Materials Project"}, {"formula": "PNH3F5", "space_group": "P2_1/c", "share_of_atoms": 0.096, "formation_energy_eV_per_atom": -1.989, "structure_is_from": "the Materials Project"}, {"formula": "Cu2P", "space_group": "Fm-3m", "share_of_atoms": 0.029, "formation_energy_eV_per_atom": -0.118, "structure_is_from": "Alexandria"}], "energy_above_that_mixture_meV_per_atom": 195}, "structure": {"cell": {"a": 12.279, "c": 6.71}, "sites": [["N", "8g", 0.0768, 0.1072, 0.8273], ["H", "8g", -0.0151, 0.8301, 0.2985], ["H", "8g", -0.0054, 0.2414, 0.937], ["H", "8g", 0.0812, 0.373, 0.7066], ["H", "8g", 0.1071, 0.7285, 0.5243], ["H", "8g", 0.1943, 0.7231, 0.0323], ["Cu", "2a", 0, 0, 0], ["C", "8g", 0.0546, 0.2145, 0.8291], ["C", "8g", 0.0716, 0.847, 0.301], ["C", "8g", 0.1045, 0.288, 0.7022], ["C", "8g", 0.1403, 0.7912, 0.4289], ["C", "8g", 0.1833, 0.2504, 0.5701], ["P", "2c", 0, 0.5, 0.25], ["F", "4f", 0, 0.5, 0.0075], ["F", "8g", 0.0458, 0.3767, 0.2495]], "relaxed_in": "r²SCAN+rVV10", "before_relaxation": {"source": "a measured one from the Crystallography Open Database", "space_group": "I-4", "cell": {"a": 12.501, "c": 6.913}, "sites": [["N", "8g", 0.0754, 0.1095, 0.8275], ["H", "8g", 0.0027, 0.8363, 0.3106], ["H", "8g", 0.0046, 0.2406, 0.9284], ["H", "8g", 0.0819, 0.362, 0.7186], ["H", "8g", 0.1189, 0.7494, 0.5179], ["H", "8g", 0.1984, 0.7053, 0.0136], ["Cu", "2a", 0, 0, 0], ["C", "8g", 0.0539, 0.2154, 0.8342], ["C", "8g", 0.0768, 0.8527, 0.3039], ["C", "8g", 0.1, 0.2884, 0.7107], ["C", "8g", 0.1453, 0.8014, 0.4296], ["C", "8g", 0.1732, 0.253, 0.5747], ["P", "2c", 0, 0.5, 0.25], ["F", "4f", 0, 0.5, 0.0185], ["F", "8g", 0.0347, 0.3778, 0.25]]}}, "measured": ["Measured at 120 K: a = 12.501 Å and c = 6.913 Å (Crystal Structure Report Archive 385, 2008; COD 1520264). The relaxed volume is 6.3% smaller. In the measured cell, the relaxed fractional coordinates put every atom but H within 0.15 Å of its measured place, and every H within 0.31 Å. A measured place of H is often rough, above all where it was found with X-rays, which hardly see H and put it too near the atom that it is bonded to."], "notes_on_the_results": {"notes": ["DFT reaches this structure both by itself and after a learned potential has taken the relaxation's first steps. No distortion of lower symmetry was looked for, except any that an order of spins or orbitals brings, so the crystal may be unstable against one.", "Its volume ends 6% smaller than in the measured structure from which it began. The calculation leaves out thermal and zero-point expansion.", "The strongest bonds, judged by their lengths, form separate CuC₂₀N₄H₂₀ and PF₆ groups, and the shortest contact between those is H–F at 2.34 Å. Between atoms other than H it is C–F at 3.12 Å.", "The NH₄F in the mixture lies 11 meV per atom below a measured form, which is in space group P6_3mc (COD 2107259).", "No moments survive from a start with parallel spins.", "The band gap is direct, at Γ."]}, "run_times": {"relaxation_and_ground_state": ["The learned potential PET-MAD, first guess at the structure, which DFT may not use (52 atoms): 29 s on 4 vCPUs (AMD EPYC).", "r²SCAN+rVV10 single point, 2 runs (52 atoms, 24 k-points, spin-polarised): 15 s each on 16 vCPUs (AMD EPYC).", "r²SCAN+rVV10 relaxation, 3 runs (52 atoms): from 17 s (3×3×3 k-mesh, 8 steps) to 35 s (24 k-points, 12 steps) on 16 vCPUs (AMD EPYC), summing to 71 s.", "r²SCAN+rVV10 single point with band energies, 2 runs (52 atoms, 24 k-points): 10 s (bands at 3 k-points) and 15 s (bands at 26 k-points) on 16 vCPUs (AMD EPYC).", "Together these used 36 vCPU-minutes."]}}